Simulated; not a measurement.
{"formula": "BaV2O6", "space_group": "C2/m", "property": "relaxed structure and formation energy", "method": {"name": "r²SCAN", "program": "dft", "known_error": "On oxides and halides in our tests, it missed measured formation enthalpies by 0.07 eV per atom and volumes by 1% on average. Its competing phases and elements may have used any of our builds. Put on one zero, their energies agreed within 0.13 meV per atom in nine of ten, but about one magnetic run in fifty ended in another state."}, "notes": ["A learned potential took the relaxation's first steps, and DFT finished it. No distortion of lower symmetry was looked for, except any that an order of spins or orbitals brings, so the crystal may be unstable against one.", "The hull is built from a list of measured and predicted phases of these elements, in the same method. Most of those were relaxed by a learned potential and then loosely by DFT, which in a few left the potential's cell as it was.", "In our tests the cohesive energies of 22 transition metals missed by 0.4 eV per atom on average, and a compound carries its elements' errors in proportion.", "A label such as O1 counts that element's sites, in the structure's order.", "The formation energy is relative to bcc Ba, bcc V and O₂ molecules.", "In our tests on thirteen oxides of pentavalent V, the gap in r²SCAN was from 13% narrower than the measured one to 30% wider, and more often wider."], "structure": {"cell": {"a": 9.112, "b": 3.659, "c": 7.66, "beta": 104.9}, "sites": [["Ba", "2a", 0, 0, 0], ["V", "4i", 0.1794, 0, 0.6241], ["O", "4i", 0.0101, 0, 0.6663], ["O", "4i", 0.2945, 0, 0.8342], ["O", "4i", 0.3054, 0, 0.4377]], "relaxed_in": "r²SCAN", "before_relaxation": {"source": "a calculated one from the Alexandria database", "space_group": "C2/m", "cell": {"a": 9.379, "b": 3.75, "c": 7.726, "beta": 107.7}, "sites": [["Ba", "2a", 0, 0, 0], ["V", "4i", 0.1767, 0, 0.6163], ["O", "4i", 0.0103, 0, 0.6642], ["O", "4i", 0.2995, 0, 0.8326], ["O", "4i", 0.3053, 0, 0.44]]}}, "values": {"formation_energy_eV_per_atom": -2.76, "energy_above_hull_meV_per_atom": 83, "cohesive_energy_eV_per_atom": 5.92, "band_gap_eV": 2.77, "gap_is_direct": false, "least_direct_gap_eV": 2.89, "density_g_per_cm3": 4.51, "volume_Å3_per_atom": 13.71, "magnetic_order": "none", "dimensions_of_bonding": 3, "is_polar": false, "nearest_neighbours_Å": {"V–O": 1.66, "Ba–O": 2.58}, "neighbours": {"Ba": "8 O (2 at 2.58, 4 at 2.69 and 2 at 3.25 Å) [2 more O at 3.77 Å]", "V": "5 O (2 at 1.66 to 1.68 and 3 at 1.90 to 2.05 Å, the nearest two 101° apart) [distorted VO₅ square pyramid; 1 more O at 2.44 Å]", "O1": "1 V at 1.66 Å and 1 Ba at 2.58 Å", "O2": "1 V at 1.68 Å and 3 Ba (2 at 2.69 and 1 at 3.25 Å)", "O3": "3 V (2 at 1.90 and 1 at 2.05 Å)"}, "shortest_distances_of_other_pairs_Å": {"V–V": 3.14, "Ba–V": 3.66, "Ba–Ba": 3.66}, "lowest_mixture_of_other_formulas": [{"formula": "Ba3V4O13", "space_group": "C2/c", "share_of_atoms": 0.741, "formation_energy_eV_per_atom": -2.955, "structure_is_from": "the Materials Project"}, {"formula": "V2O5", "space_group": "P4/n", "share_of_atoms": 0.259, "formation_energy_eV_per_atom": -2.478, "structure_is_from": "our own calculations"}], "energy_above_that_mixture_meV_per_atom": 71}, "measured": ["Measured on BaV2O6 (C222): formation enthalpy -2280 kJ/mol, or -2.63 eV/atom (298 K, thermochemical tables).", "Measured on BaV2O6 (C222): formation enthalpy -2280 kJ/mol (298 K, thermochemical tables).", "Measured on BaV2O6 (C222): formation enthalpy -2282 kJ/mol (298 K)."], "notes_on_the_results": {"notes": ["Through its 8 O, Ba shares edges with 6 Ba and 2 V, and corners with 4 V. Through its 5 O, V shares edges with 1 Ba and 2 V, and corners with 2 Ba and 2 V (V–O–V 148°).", "The crystal lies 83 meV per atom above another structure of this formula, one from the Materials Project in space group C222. That structure has a formation energy of −2.843 eV per atom and 15.8 Å³ per atom, and is listed with 27 atoms in its primitive cell. On its own mesh of k-points, that structure's gap is 3.1 eV in r²SCAN. The Materials Project or the COD lists a sample in that space group.", "The V₂O₅ in the mixture lies 12 meV per atom below a measured form, which is in space group Pmmn (COD 2020756).", "No moments survive from a start with parallel spins.", "The band gap is indirect, from the zone-boundary point k = (0.5, 0.5, 0) to a point near k = (0.86, 0, 0.25). The least direct gap lies at a point near k = (0.46, 0.36, −0.03). Here k is in the reciprocal axes of the conventional cell."]}, "run_times": {"relaxation_and_ground_state": ["The learned potential PET-OMat, first guess at the structure, which DFT may not use (9 atoms): 10 s on 4 vCPUs (Intel Xeon).", "r²SCAN single point, 2 runs (9 atoms): 8 s (72 k-points, spin-polarised) and 14 s (320 k-points) on 4 vCPUs (AMD EPYC).", "r²SCAN relaxation (9 atoms, 72 k-points, 8 steps): 13 s on 4 vCPUs (AMD EPYC).", "r²SCAN single point with band energies, 2 runs (9 atoms, 80 k-points): 10 s (bands at 44 k-points) and 19 s (bands at 156 k-points) on 4 vCPUs (AMD EPYC).", "Together these used 4.9 vCPU-minutes."]}}